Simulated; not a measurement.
{"molecule": "RhF4", "what": "The cross section and rate for the ionisation of rhodium tetrafluoride by electrons, with its polarisability, in the gas", "formula": "F4Rh", "about": "Each species is calculated as one molecule in vacuum, in its lowest form found. Molecules are chosen to fill series, and some have never been made.", "series": ["The ions of MF4, in the gas", "The ions of RhX4, in the gas", "The ions of RhFₙ, in the gas"], "method": {"structure": "The lowest form found of the neutral, a quartet, from starts that the learned potential OrbMol-v2 proposed. It was relaxed in ωB97X-D3(BJ), in PySCF.", "cross_section": "The binary-encounter-Bethe (BEB) model of Kim and Rudd (Phys. Rev. A 50, 3954), a formula with no fitted constant, on the binding and kinetic energies of Hartree–Fock orbitals from PySCF 2.15.1. Those are in def2-TZVP. The level with the largest share (94%) of the orbital that ωB97X-D3(BJ)'s ion lacks is moved to ωB97M-V's vertical ionisation energy, as is any that lies above that, and the others keep Hartree–Fock's energies, which are often too deep. The rates depend strongly on those levels, so they're rougher than the peak. It's the total over all the ions that a collision gives, but leaves out excitation followed by autoionisation. Orbitals of like energies are listed together. Atoms beyond Ne have that basis uncontracted, and SBKJC core potentials, after Huo and Kim (Chem. Phys. Lett. 319, 576). Ionisation from those cores is left out.", "on_G₀W₀'s_levels": "The same sum, on ωB97X-D3(BJ)'s orbitals in that basis, with their binding energies from PySCF's G₀W₀ (density-fitted, by analytic continuation), and with no level moved. Each estimates a band of the photoelectron spectrum, without spin–orbit coupling, though beyond about 20 eV a real band often breaks up into satellites. Levels that DFT puts deeper than 40 eV only keep DFT's energies, and are marked so. A level's make-up is Löwdin's, in the free atoms' orbitals. Each spin has levels of its own, which only roughly stand for the ion's multiplets.", "dipole_and_polarisability": "ωB97M-V without its VV10 term, in PySCF, with all electrons in x2c-TZVPPall and diffuse functions. The polarisability is the electronic part alone, from the dipole in small static fields."}, "checks_against_measurements": ["On 1 measured peak cross section of a transition metal's compound, BEB on Hartree–Fock's levels is off by 0.30 Å² (2.0%), but that is too few to judge. BEB on G₀W₀'s levels is off by 9.7%.", "The rates, and the cross sections away from the peak, aren't checked.", "On 23 measured first photoelectron bands of transition metals' compounds (mostly closed shells), G₀W₀ is off by a mean of 0.25 eV (2.6%) and at most 0.7 eV, which passes the limit of 5% that was set beforehand. Their deeper levels aren't checked.", "On 16 measured polarisabilities (of hydrides, halides, three metallocenes and OsO4), ωB97M-V is off by a mean of 0.31 Å³ (3.6%), which passes the limit of 6% that was set beforehand, as do its trends. It had no case like this one, so this counts as unchecked."], "doubts": ["Some of these results are doubtful; see the notes after them."], "vertical_ionisation_energy_eV": {"ωB97M-V": 13.14, "PBE0-D3(BJ)": 12.76, "r²SCAN-D4": 12.28, "B2GP-PLYP-D3(BJ)": 12.57, "CCSD(T)": 12.93}, "Hartree–Fock_orbitals_[binding_eV,kinetic_eV,electrons]": [[16.7, 77.8, 1, "moved to the ionisation energy"], [17.0, 87.0, 2], [17.7, 77.2, 2], [17.7, 90.0, 6], [17.9, 94.2, 2], [18.5, 75.4, 2], [18.7, 84.6, 3], [19.3, 83.5, 3], [20.3, 71.0, 1], [22.0, 80.7, 2], [22.9, 81.6, 2], [23.8, 81.0, 2], [25.2, 79.1, 1], [43.1, 107.6, 5], [43.9, 103.6, 3], [70.1, 66.3, 3], [77.2, 66.5, 3], [108.8, 44.2, 1], [114.5, 44.0, 1], [716.4, 1013.5, 8]], "BEB_cross_section_Å²": {"15 eV": 0.0362, "20 eV": 0.469, "30 eV": 2.57, "50 eV": 5.15, "70 eV": 6.35, "100 eV": 7.04, "200 eV": 6.75, "500 eV": 4.62, "1000 eV": 2.98}, "its_peak": {"eV": 126, "Å²": 7.16}, "BEB_rate_coefficient_for_Maxwellian_electrons_m³_per_s": {"kT = 2 eV": {"value": 9.1e-18, "with_the_methods'_highest_and_lowest_ionisation_energies": [9.1e-18, 1.2e-17]}, "kT = 3 eV": {"value": 1.8e-16, "with_the_methods'_highest_and_lowest_ionisation_energies": [1.8e-16, 2e-16]}, "kT = 5 eV": {"value": 2.5e-15, "with_the_methods'_highest_and_lowest_ionisation_energies": [2.5e-15, 2.7e-15]}, "kT = 10 eV": {"value": 2.4e-14, "with_the_methods'_highest_and_lowest_ionisation_energies": [2.4e-14, 2.5e-14]}}, "on_G₀W₀'s_levels": {"G₀W₀_levels_[binding_eV,kinetic_eV,electrons,make-up]": [[13.1, 74.0, 1, "66% Rh 4d, 22% F 2p"], [14.0, 99.1, 3, "63% F 2p, 36% Rh 4d"], [14.1, 76.1, 1, "60% Rh 4d, 28% F 2p"], [14.4, 89.9, 2, "100% F 2p"], [15.1, 90.5, 3, "99% F 2p"], [15.2, 78.0, 1, "98% F 2p"], [15.7, 90.8, 3, "99% F 2p"], [16.1, 86.3, 2, "98% F 2p"], [16.2, 74.4, 2, "69% F 2p, 31% Rh 4d"], [16.5, 84.5, 3, "98% F 2p"], [17.7, 69.5, 1, "66% F 2p, 34% Rh 4d"], [18.1, 81.9, 1, "69% F 2p, 25% Rh 4d"], [18.3, 76.0, 2, "63% Rh 4d, 37% F 2p"], [18.8, 82.5, 2, "62% F 2p, 32% Rh 4d"], [19.5, 72.4, 1, "62% Rh 4d, 37% F 2p"], [19.6, 83.1, 1, "57% F 2p, 35% Rh 4d"], [36.5, 107.3, 4, "93% F 2s"], [37.2, 108.2, 4, "93% F 2s"], [62.0, 66.0, 3, "99% Rh 4p", "DFT's"], [64.5, 66.2, 3, "99% Rh 4p", "DFT's"], [95.7, 44.3, 1, "99% Rh 4s", "DFT's"], [98.0, 44.3, 1, "99% Rh 4s", "DFT's"], [674.9, 1012.9, 8, "100% F 1s", "DFT's"]], "BEB_cross_section_Å²": {"15 eV": 0.112, "20 eV": 1.47, "30 eV": 4.35, "50 eV": 7.39, "70 eV": 8.67, "100 eV": 9.31, "200 eV": 8.6, "500 eV": 5.73, "1000 eV": 3.66}, "its_peak": {"eV": 114, "Å²": 9.35}, "BEB_rate_coefficient_for_Maxwellian_electrons_m³_per_s": {"kT = 2 eV": 3.1e-17, "kT = 3 eV": 4.9e-16, "kT = 5 eV": 5.4e-15, "kT = 10 eV": 4.1e-14}, "agreement": "Its first level, at 13.07 eV, is 1% below ωB97M-V's vertical ionisation energy. Its peak is 31% above that on Hartree–Fock's levels, and its rate at kT = 3 eV is 174% above theirs."}, "in_ωB97M-V": {"dipole_moment_D": 0.01, "mean_polarisability_Å³": 6.5}, "atoms_in_ωB97X-D3(BJ)_Å": "Rh 0.000 0.000 0.000; F -1.352 0.887 -0.828; F -0.155 1.104 1.434; F 1.348 -0.892 0.831; F 0.165 -1.096 -1.440", "notes_on_the_results": {"doubts": ["CCSD(T) is unsure, since its triples move it by 0.63 eV for the vertical ionisation energy."]}, "run_times": ["ωB97X-D3(BJ) relaxations of a neutral species, with its vibrations, and its single points in four functionals and with spin–orbit coupling, and its ions at that structure, its Hartree–Fock orbitals and its dipole in small fields, in PySCF (5 atoms): 790 s on 4 vCPUs (AMD EPYC).", "ωB97X-D3(BJ) single points of a neutral and its cation, with the neutral's Hartree–Fock orbitals and G0W0 levels, in PySCF (5 atoms): 44 s on 4 vCPUs (AMD EPYC)."]}